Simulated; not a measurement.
{"film": "densified amorphous SiO₂", "guest": "Sb", "charge": "+1", "method": "Plane-wave PAW DFT in our DFT code, at Γ, in fixed periodic cells with one added atom of the guest. Many starts were proposed by a learned potential, and r²SCAN found every structure here, with a cutoff of 330 eV, coarse grids and a held total spin. Energies are single points at those structures, with a free spin and the program's search for lower electronic states, in r²SCAN, r²SCAN+rVV10 and PBEsol at 570 eV, and in HSE06 and DD-PBE0 at 510 eV. (The cutoffs are smooth, and the program's warnings quote their upper ends, 10% higher.) Another method may prefer another site, spin or path than r²SCAN's. DD-PBE0 is PBE0 with 1/ε∞ of exact exchange, here 0.43. A full shell with a wide gap was tested for a magnetic state only in r²SCAN. There is no spin–orbit coupling, and no thermal or zero-point term. A cell's highest filled and lowest empty Kohn–Sham levels are given where they lie at the guest, shifted for its images, which can put them outside the gap.", "cells": "The film is modelled by 5 periodic cells, with no surface, which were chosen from 12 for a low energy and a wide gap. Each was built from chosen groups, with no dangling bond, by Wooten, Winer and Weaire's bond switching on our own rough springs, at a chosen 2.7 g/cm³, so its chemistry is assumed, and a deposited film has more defects. The learned potential PET-MAD-S 1.6 then relaxed each, with or without a brief anneal, and kept whichever of 40 or more local disturbances lowered it, and r²SCAN+rVV10 relaxed it to zero stress. This record uses 2 of them.", "check_against_measurements": "This film and charge haven't been checked. In the method's main check, which it missed, singly charged ions' barriers in SiO₂ and As₂Se₃ were about a quarter too low. Six looser comparisons were from 56% too low to 31% too high, and four disputed or doubtful measurements were missed by factors of 2 to 9.", "known_errors": "Cells' barriers scatter by a median 21% of their mean. A missed chain leaves a barrier too high, and a missed site too low. Searched twice as hard from another seed, 11 barriers under 2.8 eV moved by a mean of 7% (37% at worst). Higher ones are usually too high: 11 moved by a mean of 12% (39% at worst), mostly downwards. The RPA, at r²SCAN's structures, differed from 113 full shells' barriers by a mean of 4%, and VASP's r²SCAN from 14 barriers by 1%. In cells four times as large, 9 barriers at charge +1 moved by a mean of 1.4%, and 3 other saddles weren't found again. Real films have rarer and deeper traps, and other defects, than a few small cells do.", "film_alone": {"atoms_in_a_cell": {"Si": 40, "O": 80}, "density_g_per_cm3": 2.57, "r²SCAN_permittivity_at_Γ_as_a_median_of_three_cells": {"static": 4.32, "optical": 2.33}, "gap_at_Γ_eV": {"r²SCAN": 6.37, "r²SCAN+rVV10": 6.26, "PBEsol": 5.62, "HSE06": 7.54, "DD-PBE0": 10.23}}, "definitions": "A cell's barrier is the highest top on the lowest chain of hops found that takes the guest from its lowest site to a site at least 10 Å away, and counts from the lowest site. The search, in r²SCAN, pulled the guest from the low sites in many directions, ran elastic bands between some of them, converged the saddles that mattered, and relaxed to both sides of each. The other methods were run only at the first site and r²SCAN's one or two highest tops, so they can miss their own highest. It's that atom's own barrier, with no field and no other defect. The charge is the whole cell's, and the barrier has no correction for its images. The film's strain energy is that of its atoms as they stand, with the guest taken away, over the untouched film. Its lasting change compares the last site with the first, each emptied and relaxed. Two of the film's atoms count as bonded up to 0.33 Å over their covalent radii's sum, unless both are Si, Ge, B or P and they share two or more N, O or C neighbours. A bond is listed as broken or made only if their distance also changes by over 0.5 Å, and a metal's contacts with metals, Si or Ge aren't listed.", "this_charge's_mean_energy_over_the_stablest_at_mid-gap_eV": {"r²SCAN": 0.0, "HSE06": 0.0}, "mean_barrier_eV": {"r²SCAN": 2.38, "r²SCAN+rVV10": 2.35, "PBEsol": 2.12, "HSE06": 2.4, "DD-PBE0": 2.4}, "methods_spread_percent_of_r²SCAN's": 12, "methods_agree_on_the_cells'_order": true, "rates": {"about": "log₁₀ of the rate a second of such a move, from each method's mean barrier, with an assumed prefactor of 10¹³ a second, no field, and the film and the charge unchanged. An error of 0.2 eV is 1.5 powers of ten at 400 °C.", "100 °C": {"r²SCAN": -19.1, "r²SCAN+rVV10": -18.7, "PBEsol": -15.6, "HSE06": -19.4, "DD-PBE0": -19.4, "r²SCAN's_slowest_and_fastest_cells": [-24.1, -14.3]}, "400 °C": {"r²SCAN": -4.8, "r²SCAN+rVV10": -4.6, "PBEsol": -2.9, "HSE06": -5.0, "DD-PBE0": -5.0, "r²SCAN's_slowest_and_fastest_cells": [-7.6, -2.1]}}, "by_cell": {"cell 1": {"search": "211 pulls and 16 bands met 67 sites and 11 converged saddles, in 6,014 force calls, of which the last 4,041 gained little or nothing.", "barrier_eV": {"r²SCAN+rVV10": 2.7, "PBEsol": 2.57, "HSE06": 2.83, "DD-PBE0": 2.83}, "r²SCAN": {"lowest_site": {"film's_bonds_changed": {"broken": {"Si–O": 1}}, "neighbours_Å": "O 1.96, O 2.20, Si 2.54", "guest's_Bader_charge_e": 1.35, "cell's_moment_μB": 0, "highest_filled_level": {"over_the_film's_valence_edge_eV": 1.03, "share_on_the_guest": 0.37}, "lowest_empty_level": {"over_the_film's_valence_edge_eV": 4.46, "share_on_the_guest": 0.49}, "film's_strain_energy_eV": 5.49, "atoms_within_3.6_Å_of_the_guest_xyz": "O -1.13 -1.14 -1.11; O -0.93 1.68 -1.07; Si -2.19 -0.07 1.29; O 1.99 -1.61 -0.89; O 0.04 -1.32 2.43; O 0.60 1.20 2.86; O -3.07 0.89 0.30; Si 0.22 2.70 -1.77; O -0.50 -3.16 0.70; Si -1.08 -1.67 -2.63; Si -2.50 2.10 -0.64; Si -0.39 0.00 3.31; O 1.20 1.78 -2.67; O -1.89 0.41 2.84; O 3.30 -0.57 1.12; O -2.82 -1.56 1.46; O 0.48 -1.77 -3.05; O 1.05 3.37 -0.59"}, "highest_top": {"distance_from_the_lowest_site_Å": 7.2, "film's_bonds_changed_since_then": {"made": {"Si–O": 1}}, "neighbours_Å": "O 2.18, O 2.29, O 2.58", "guest's_Bader_charge_e": 0.77, "cell's_moment_μB": 0.0, "guest's_Hirshfeld_moment_μB": 0.01, "highest_filled_level": {"over_the_film's_valence_edge_eV": 3.04, "share_on_the_guest": 0.63}, "lowest_empty_level": {"over_the_film's_valence_edge_eV": 4.46, "share_on_the_guest": 0.53}, "film's_strain_energy_eV": 1.55, "atoms_within_3.6_Å_of_the_guest_xyz": "O 1.64 -0.11 -1.43; O -0.30 2.22 0.48; O -2.27 0.67 1.04; O -0.34 -2.20 -1.65; Si -1.35 1.85 1.71; O -0.82 -2.73 0.85; O 1.64 -2.52 -0.20; O -2.54 -0.46 -1.58; Si 2.58 -1.37 -0.85; Si 0.15 -3.11 -0.40; O 1.93 2.41 -0.82; Si 2.05 1.37 -2.06; Si -3.22 0.01 -0.17; O -0.49 1.34 2.98; Si -1.88 -1.86 -2.06; Si 0.92 3.28 0.07; O 3.35 -0.69 0.38"}, "hops": [{"top_eV": 1.57, "neighbours_at_the_top_Å": "O 2.25, O 2.48, O 2.55", "next_site_eV": 1.19, "neighbours_there_Å": "O 2.31, O 2.35, O 2.50, O 2.63", "guest_moves_Å": 2.2, "film's_largest_move_Å": 1.1}, {"top_eV": 1.54, "neighbours_at_the_top_Å": "O 2.23, O 2.50, O 2.56", "next_site_eV": 0.6, "neighbours_there_Å": "O 2.41, O 2.45, O 2.49", "guest_moves_Å": 2.7, "film's_largest_move_Å": 0.5}, {"top_eV": 0.84, "neighbours_at_the_top_Å": "O 2.23, O 2.48, O 2.50", "next_site_eV": 1.0, "neighbours_there_Å": "O 2.39, O 2.40, O 2.46, O 2.57", "guest_moves_Å": 1.6, "film's_largest_move_Å": 0.3}, {"top_eV": 2.67, "neighbours_at_the_top_Å": "O 2.20, O 2.35, O 2.40", "next_site_eV": 2.13, "neighbours_there_Å": "O 2.16, O 2.33, O 2.39, O 2.60", "guest_moves_Å": 2.7, "film's_largest_move_Å": 0.5, "lesser_sites_passed": 1}, {"neighbours_at_the_top_Å": "O 2.18, O 2.29, O 2.58", "next_site_eV": 0.83, "neighbours_there_Å": "O 2.24, O 2.26", "guest_moves_Å": 5.1, "film's_largest_move_Å": 0.4, "lesser_sites_passed": 1}], "film's_bonds_changed_at_the_end": {"made": {"Si–O": 1}}, "lasting_change_in_the_film_eV": 0.0}}, "cell 2": {"search": "247 pulls and 3 bands met 25 sites and 6 converged saddles, in 5,233 force calls, of which the last 3,671 gained little or nothing.", "barrier_eV": {"r²SCAN": 2.02, "r²SCAN+rVV10": 2.01, "PBEsol": 1.66, "HSE06": 1.98, "DD-PBE0": 1.97}, "r²SCAN": {"lowest_site": {"film's_bonds_changed": {"broken": {"Si–O": 1}, "made": {"Si–O": 1}}, "neighbours_Å": "O 2.06", "guest's_Bader_charge_e": 0.79, "cell's_moment_μB": 2.0, "guest's_Hirshfeld_moment_μB": 1.54, "highest_filled_level": {"over_the_film's_valence_edge_eV": 2.27, "share_on_the_guest": 0.72}, "lowest_empty_level": {"over_the_film's_valence_edge_eV": 4.19, "share_on_the_guest": 0.66}, "film's_strain_energy_eV": 1.99, "atoms_within_3.6_Å_of_the_guest_xyz": "O -0.08 2.06 0.00; O -1.43 1.82 2.16; O -0.03 -2.98 -1.13; Si -0.68 2.88 1.23; O -1.05 1.20 -2.86; O -3.20 -0.89 0.16; O 2.76 1.85 0.52; O 1.59 1.40 -2.67; O -0.23 -1.29 -3.22; O 2.68 0.05 2.30; O 2.58 -1.03 -2.26"}, "highest_top": {"distance_from_the_lowest_site_Å": 2.6, "film's_bonds_changed_since_then": {"broken": {"Si–O": 1}, "made": {"Si–O": 1}}, "neighbours_Å": "O 2.30, O 2.46", "guest's_Bader_charge_e": 0.83, "cell's_moment_μB": 2.0, "guest's_Hirshfeld_moment_μB": 1.44, "highest_filled_level": {"over_the_film's_valence_edge_eV": 2.28, "share_on_the_guest": 0.62}, "lowest_empty_level": {"over_the_film's_valence_edge_eV": 3.41, "share_on_the_guest": 0.64}, "film's_strain_energy_eV": 0.98, "atoms_within_3.6_Å_of_the_guest_xyz": "O 0.64 0.14 2.20; O -2.18 -0.43 -1.05; O 0.81 -0.44 -2.52; Si 1.65 1.45 1.83; O 2.67 1.05 0.65; O -1.37 -2.71 0.17; Si -1.92 -2.04 -1.22; O 0.70 2.71 1.57; O -1.96 -0.75 2.60; Si -0.60 -0.17 3.29; O -0.57 3.32 -0.61; O -1.65 1.78 -2.42; O -0.91 -2.32 -2.43; Si -2.81 0.71 -2.07; O 2.14 1.84 -2.21; Si 2.20 0.34 -2.82"}, "hops": [{"top_eV": 2.02, "neighbours_at_the_top_Å": "O 2.30, O 2.46", "next_site_eV": 0.7, "neighbours_there_Å": "O 2.27", "guest_moves_Å": 5.9, "film's_largest_move_Å": 1.0, "lesser_sites_passed": 3}, {"top_eV": 1.8, "neighbours_at_the_top_Å": "O 2.20, O 2.41", "next_site_eV": 0.63, "neighbours_there_Å": "O 2.27, O 2.50", "guest_moves_Å": 5.2, "film's_largest_move_Å": 0.3, "lesser_sites_passed": 1}, {"top_eV": 1.05, "top_is": "a site with next to no barrier beside it", "neighbours_at_the_top_Å": "O 2.24", "next_site_eV": 1.05, "neighbours_there_Å": "O 2.24", "guest_moves_Å": 1.9, "film's_largest_move_Å": 0.2}], "film's_bonds_changed_at_the_end": {"broken": {"Si–O": 1}, "made": {"Si–O": 1}}, "lasting_change_in_the_film_eV": 0.0}}}, "run_times": ["further relaxations at one charge, in r²SCAN at the searches' cutoff, in our DFT code, 2 runs (121 atoms): 63 to 111 s each on one H100.", "a stretch of the search for hops, in r²SCAN at the searches' cutoff, in our DFT code, 2 runs (121 atoms): 801 to 1,055 s each on one H100.", "bands that could complete a lower chain, in r²SCAN at the searches' cutoff, in our DFT code (121 atoms): 72 s on one H100.", "single points in r²SCAN, with the search for lower states, in our DFT code, 5 runs (120 to 121 atoms): 106 to 1,243 s each on 8 vCPUs (AMD EPYC 9755).", "single points in r²SCAN, then r²SCAN+rVV10, then PBEsol, with the search for lower states, in our DFT code, 5 runs (121 atoms): 109 to 1,032 s each on 8 vCPUs (AMD EPYC 9755).", "single points in HSE06, then DD-PBE0, with the search for lower states, in our DFT code, 5 runs (121 atoms): 29 to 100 s each on one H100.", "relaxations of the film with the guest taken out, in r²SCAN at the searches' cutoff, in our DFT code, 2 runs (120 atoms): 158 to 379 s each on 4 vCPUs (AMD EPYC 9755)."]}